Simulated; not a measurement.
{"formula": "C15H10Cl2N4O2", "space_group": "P-1", "property": "electric field gradients and quadrupole couplings", "method": {"name": "r²SCAN+rVV10", "program": "dft", "known_error": "In our tests on 74 crystals, 83 quadrupole couplings of various elements lay typically 10% from the measured ones, and within 25% four times in five, though small ones can be far off."}, "notes": ["The gradients are for atoms at rest. Vzz is the tensor's principal value of largest size. A coupling is the size of eQVzz/h, for the isotope's tabulated quadrupole moment Q (Stone, IAEA, INDC(NDS)-0833, 2021). A site's number counts its element's sites in the structure's order.", "Our tests had no ²H, and no ¹⁴N in a molecule. Where water or a CH₃, NH₃ or NH₄ group turns, a measured coupling is an average, and can be far smaller.", "The remaining notes are on the crystal's structure and ground state.", "In a crystal of molecules, the gap in r²SCAN+rVV10 was typically 35 to 45% narrower than by G₀W₀ in our tests."], "caution": "Some of these results are doubtful; see the notes after them.", "values": {"sites": {"C1": {"Vzz_1e21_V_per_m2": 2.18, "asymmetry": 0.7}, "C2": {"Vzz_1e21_V_per_m2": -2.73, "asymmetry": 0.17}, "C3": {"Vzz_1e21_V_per_m2": -3.9, "asymmetry": 0.71}, "C4": {"Vzz_1e21_V_per_m2": 1.79, "asymmetry": 0.27}, "C5": {"Vzz_1e21_V_per_m2": 1.51, "asymmetry": 0.08}, "C6": {"Vzz_1e21_V_per_m2": 3.29, "asymmetry": 0.1}, "C7": {"Vzz_1e21_V_per_m2": -3.85, "asymmetry": 0.66}, "C8": {"Vzz_1e21_V_per_m2": 2.08, "asymmetry": 0.89}, "C9": {"Vzz_1e21_V_per_m2": 0.88, "asymmetry": 0.16}, "C10": {"Vzz_1e21_V_per_m2": 1.82, "asymmetry": 0.26}, "C11": {"Vzz_1e21_V_per_m2": -2.79, "asymmetry": 0.48}, "C12": {"Vzz_1e21_V_per_m2": 2.24, "asymmetry": 0.73}, "C13": {"Vzz_1e21_V_per_m2": -2.07, "asymmetry": 0.97}, "C14": {"Vzz_1e21_V_per_m2": -2.77, "asymmetry": 0.54}, "C15": {"Vzz_1e21_V_per_m2": -2.81, "asymmetry": 0.13}, "H1": {"Vzz_1e21_V_per_m2": 2.78, "asymmetry": 0.1, "isotope": "2H", "quadrupole_coupling_size_MHz": 0.192, "highest_NQR_line_MHz": 0.149}, "H2": {"Vzz_1e21_V_per_m2": 2.79, "asymmetry": 0.02, "isotope": "2H", "quadrupole_coupling_size_MHz": 0.193, "highest_NQR_line_MHz": 0.146}, "H3": {"Vzz_1e21_V_per_m2": 2.87, "asymmetry": 0.09, "isotope": "2H", "quadrupole_coupling_size_MHz": 0.198, "highest_NQR_line_MHz": 0.153}, "H4": {"Vzz_1e21_V_per_m2": 2.9, "asymmetry": 0.08, "isotope": "2H", "quadrupole_coupling_size_MHz": 0.201, "highest_NQR_line_MHz": 0.155}, "H5": {"Vzz_1e21_V_per_m2": 2.77, "asymmetry": 0.09, "isotope": "2H", "quadrupole_coupling_size_MHz": 0.192, "highest_NQR_line_MHz": 0.148}, "H6": {"Vzz_1e21_V_per_m2": 2.76, "asymmetry": 0.08, "isotope": "2H", "quadrupole_coupling_size_MHz": 0.191, "highest_NQR_line_MHz": 0.147}, "H7": {"Vzz_1e21_V_per_m2": 2.84, "asymmetry": 0.09, "isotope": "2H", "quadrupole_coupling_size_MHz": 0.196, "highest_NQR_line_MHz": 0.152}, "H8": {"Vzz_1e21_V_per_m2": 2.88, "asymmetry": 0.09, "isotope": "2H", "quadrupole_coupling_size_MHz": 0.199, "highest_NQR_line_MHz": 0.154}, "H9": {"Vzz_1e21_V_per_m2": 2.8, "asymmetry": 0.05, "isotope": "2H", "quadrupole_coupling_size_MHz": 0.193, "highest_NQR_line_MHz": 0.147}, "H10": {"Vzz_1e21_V_per_m2": 2.78, "asymmetry": 0.03, "isotope": "2H", "quadrupole_coupling_size_MHz": 0.192, "highest_NQR_line_MHz": 0.146}, "O1": {"Vzz_1e21_V_per_m2": 17.5, "asymmetry": 0.58, "isotope": "17O", "quadrupole_coupling_size_MHz": 10.8, "highest_NQR_line_MHz": 3.07}, "O2": {"Vzz_1e21_V_per_m2": 17.5, "asymmetry": 0.56, "isotope": "17O", "quadrupole_coupling_size_MHz": 10.8, "highest_NQR_line_MHz": 3.08}, "N1": {"Vzz_1e21_V_per_m2": -10.7, "asymmetry": 0.47, "isotope": "14N", "quadrupole_coupling_size_MHz": 5.27, "highest_NQR_line_MHz": 4.57}, "N2": {"Vzz_1e21_V_per_m2": -9.19, "asymmetry": 0.1, "isotope": "14N", "quadrupole_coupling_size_MHz": 4.54, "highest_NQR_line_MHz": 3.52}, "N3": {"Vzz_1e21_V_per_m2": -9.19, "asymmetry": 0.1, "isotope": "14N", "quadrupole_coupling_size_MHz": 4.54, "highest_NQR_line_MHz": 3.52}, "N4": {"Vzz_1e21_V_per_m2": -10.7, "asymmetry": 0.47, "isotope": "14N", "quadrupole_coupling_size_MHz": 5.27, "highest_NQR_line_MHz": 4.57}, "Cl1": {"Vzz_1e21_V_per_m2": 34.3, "asymmetry": 0.17, "Vzz_axis": "towards a neighbouring C", "isotope": "35Cl", "quadrupole_coupling_size_MHz": 67.7, "highest_NQR_line_MHz": 34.0}, "Cl2": {"Vzz_1e21_V_per_m2": 33.8, "asymmetry": 0.15, "Vzz_axis": "towards a neighbouring C", "isotope": "35Cl", "quadrupole_coupling_size_MHz": 66.8, "highest_NQR_line_MHz": 33.5}}}, "structure": {"cell": {"a": 6.793, "b": 7.708, "c": 14.227, "alpha": 101.37, "beta": 101.31, "gamma": 91.09}, "sites": [["C", "2i", 0.042, 0.1622, 0.1164], ["C", "2i", 0.1773, 0.1986, 0.2067], ["C", "2i", 0.1901, 0.2236, 0.3782], ["C", "2i", 0.2107, 0.4065, 0.4056], ["C", "2i", 0.2159, 0.1144, 0.4459], ["C", "2i", 0.2578, 0.4856, 0.505], ["C", "2i", 0.262, 0.1965, 0.544], ["C", "2i", 0.2665, 0.2963, 0.0495], ["C", "2i", 0.2751, 0.683, 0.5362], ["C", "2i", 0.2827, 0.3794, 0.5745], ["C", "2i", 0.3008, 0.7711, 0.209], ["C", "2i", 0.3477, 0.0622, 0.7753], ["C", "2i", 0.352, 0.822, 0.128], ["C", "2i", 0.3987, 0.325, 0.1397], ["C", "2i", 0.4019, 0.1219, 0.6966], ["H", "2i", 0.1021, 0.9089, 0.8925], ["H", "2i", 0.1278, 0.7372, 0.5198], ["H", "2i", 0.189, 0.4886, 0.3512], ["H", "2i", 0.1968, 0.9717, 0.4229], ["H", "2i", 0.2031, -0.0083, 0.7652], ["H", "2i", 0.2489, 0.7957, 0.0576], ["H", "2i", 0.3049, 0.3383, 0.9868], ["H", "2i", 0.3176, 0.4402, 0.6516], ["H", "2i", 0.3355, 0.724, 0.6145], ["H", "2i", 0.3732, 0.7413, 0.4969], ["O", "2i", 0.1226, 0.1378, 0.2811], ["O", "2i", 0.2682, 0.0866, 0.6109], ["N", "2i", 0.0878, 0.2129, 0.0393], ["N", "2i", 0.3567, 0.2795, 0.2183], ["N", "2i", 0.4208, 0.7963, 0.2959], ["N", "2i", 0.4701, 0.0923, 0.8623], ["Cl", "2i", 0.0629, 0.6709, 0.1978], ["Cl", "2i", 0.3625, 0.5769, 0.85]], "relaxed_in": "r²SCAN+rVV10", "starting_structure": "a measured one from the Crystallography Open Database"}, "ground_state": {"method": "r²SCAN+rVV10", "program": "dft", "energy_above_hull_meV_per_atom": 355, "magnetic_order": "none"}, "notes_on_the_results": {"notes": ["By Löwdin's projections, Cl1's p orbital along the axis of Vzz holds 1.28 electrons, and the two across it 1.93 each on average; Cl2's p orbital along the axis of Vzz holds 1.28 electrons, and the two across it 1.93 each on average. These counts move charge from anions to cations, so they compare only between sites with like neighbours, and to about 0.03 electron. In our tests such counts followed large changes of a gradient, but not always those of about 10%.", "Where the asymmetry is near 1, Vzz's sign and axis say little.", "The remaining notes are on the crystal's structure and ground state.", "Its volume ends 5% smaller than in the measured structure from which it began. The calculation leaves out thermal and zero-point expansion."]}, "run_times": {"this_property": ["r²SCAN+rVV10 single point with electric field gradients (66 atoms, 72 k-points): 64 s on 16 vCPUs (Intel Xeon).", "r²SCAN+rVV10 single point (66 atoms, 72 k-points): 96 s on 16 vCPUs (Intel Xeon).", "Together these used 43 vCPU-minutes."]}}